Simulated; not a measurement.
{"formula": "NiV11O18", "space_group": "P1", "property": "band gap", "method": {"name": "HSE06, without phonons or spin–orbit coupling", "program": "dft", "known_error": "In our tests on 44 magnetic insulators of 3d metals, HSE06 missed the measured gap, mostly an edge of absorption, by 0.7 eV on average, and was usually too wide."}, "notes": ["Those differ slightly, which adds to the error of any difference between the runs, and can by itself fail a check.", "Whether the gap is direct is left open, since the calculated cell is nearly 3 copies of a smaller one, whose bands it folds together.", "HSE06 can hold up moments and open a false gap in a compound that is really a metal, as many with one d electron or a mixed valence are.", "The remaining notes are on the crystal's structure and ground state.", "r²SCAN+U can choose the wrong magnetic order, or give one to a crystal that really has none."], "caution": "The crystal's structure or ground state is in some doubt; see the notes after the results.", "values": {"band_gap_eV": 0.42, "gap_type": null, "least_direct_gap_eV": null, "sizes_of_the_largest_moments_within_atomic_spheres_μB": {"Ni": 1.66, "V": 1.54}}, "structure": {"cell": {"a": 5.457, "b": 7.411, "c": 8.701, "alpha": 113.05, "beta": 105.45, "gamma": 96.49}, "sites": [["Ni", "1a", 0.0083, -0.0025, -0.0008], ["V", "1a", 0.2623, 0.3632, 0.3283], ["V", "1a", 0.2654, 0.8672, 0.3309], ["V", "1a", 0.3354, 0.3331, 0.6662], ["V", "1a", 0.3383, 0.8335, 0.6662], ["V", "1a", 0.6031, 0.7034, -0.0008], ["V", "1a", 0.6037, 0.1933, 0.9966], ["V", "1a", 0.6659, 0.6621, 0.3297], ["V", "1a", 0.6652, 0.1638, 0.3324], ["V", "1a", 0.9332, 0.5351, 0.6672], ["V", "1a", 0.9343, 0.031, 0.6673], ["V", "1a", 1.0009, 0.4985, 0.9974], ["O", "1a", 0.0015, 0.3095, 0.1035], ["O", "1a", 0.031, 0.3288, 0.764], ["O", "1a", 0.0265, 0.329, 0.4626], ["O", "1a", 0.2343, 0.0313, 0.5621], ["O", "1a", 0.2425, 0.0379, 0.866], ["O", "1a", 0.268, 0.0646, 0.2384], ["O", "1a", 0.3416, 0.641, 0.7687], ["O", "1a", 0.3617, 0.6622, 0.1246], ["O", "1a", 0.3656, 0.6604, 0.4318], ["O", "1a", 0.5628, 0.3663, 0.535], ["O", "1a", 0.5692, 0.3661, 0.2256], ["O", "1a", 0.596, 0.3961, 0.8957], ["O", "1a", 0.6722, 0.9653, 0.4355], ["O", "1a", 0.687, 0.9952, 0.1043], ["O", "1a", 0.6958, 0.9999, 0.7906], ["O", "1a", 0.8983, 0.6937, 0.8935], ["O", "1a", 0.9023, 0.7024, 0.2049], ["O", "1a", 0.9289, 0.7244, 0.5622]], "relaxed_in": "r²SCAN+U (U = 2.4 eV on Ni and 1 eV on V)", "starting_structure": "a calculated one from the Materials Project"}, "ground_state": {"method": "r²SCAN+U", "program": "dft", "energy_above_hull_meV_per_atom": 15, "band_gap_eV": 0.0, "magnetic_order": "ferrimagnetic", "kind_of_order_is_decided_in_this_method": false}, "notes_on_the_results": {"notes": ["The remaining notes are on the crystal's structure and ground state.", "The lowest calculated mixture of competing phases rests on the fitted energy of Ni, with which that metal's compounds are usually off by 0.1 eV for each of its atoms, and seldom by over 0.3. Alloys and other metal-rich compounds of Ni are left out in r²SCAN+U, and one of them might lower the mixture.", "The magnetic order is undecided, since the lowest states are too close to rank with confidence.", "The gap depends on the order: in r²SCAN+U and on the same k-points, another state, with opposed spins and no net moment, has a gap of 0.26 eV.", "The crystal comes out as a metal with its U, which suits insulators: a U favours moments, and an order of charges or orbitals that would open a gap can be missed."]}, "run_times": {"this_property": ["HSE06 single point with band energies, 3 runs (30 atoms, 54 k-points, spin-polarised): from 5.5 min (bands at 16 k-points) to 8.8 min (bands at 10 k-points) on 32 vCPUs (AMD EPYC), summing to 20 min.", "PBEsol+U single point, 2 runs (30 atoms, 12 k-points, spin-polarised): 26 to 36 s each on 4 vCPUs (AMD EPYC).", "PBEsol+U search for the lowest filling of the orbitals (30 atoms, 12 k-points, spin-polarised, light settings): 3.0 min on 4 vCPUs (AMD EPYC).", "HSE06 single point with band energies (30 atoms, 54 k-points, bands at 10 k-points, spin-polarised): 97 min on 32 vCPUs (AMD EPYC).", "Together these used 63 vCPU-hours."]}}